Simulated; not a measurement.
{"formula": "Cs2KRh(CN)6", "space_group": "P2_1/c", "property": "infrared spectrum", "method": {"name": "r²SCAN, from the harmonic vibrations at Γ and the Born charges", "program": "dft", "known_error": "In our tests of r²SCAN on 200 measured infrared and Raman lines of 41 crystals, half of the frequencies were within 1.6% and nine in ten within 7%, soft ones worst, but no intensity was compared with a measurement."}, "notes": ["By symmetry, the optical modes are 21Ag + 21Bg, seen in Raman spectra alone; and 26Au + 25Bu, seen in infrared spectra alone.", "Only a few kinds of bond are examined in naming a mode's motion, so it may also stretch others.", "The lines are at their harmonic, transverse frequencies. Stability away from Γ wasn't calculated. Intensities are areas, averaged over directions and for a mole of the formula as it's written. A relative one has the largest as 100, and is null where symmetry forbids the line. Brackets give the direction of the field that is absorbed. Only the main shares of the kinetic energy are given.", "The remaining notes are on the crystal's structure and ground state.", "The gap in r²SCAN is typically 20 to 30% too narrow, by our tests."], "caution": "Some of these results are doubtful; see the notes after them.", "structure": {"cell": {"a": 7.743, "b": 8.266, "c": 13.511, "beta": 124.11}, "sites": [["Cs", "4e", 0.2218, 0.0742, 0.7473], ["K", "2a", 0, 0, 0], ["Rh", "2d", 0.5, 0, 0.5], ["C", "4e", 0.2539, 0.1312, 0.4653], ["C", "4e", 0.3272, 0.7021, 0.955], ["C", "4e", 0.41, 0.0261, 0.3299], ["N", "4e", 0.1084, 0.2056, 0.4426], ["N", "4e", 0.2241, 0.6824, 0.4276], ["N", "4e", 0.3589, 0.0448, 0.2317]], "relaxed_in": "r²SCAN", "starting_structure": "a calculated one from the Open Quantum Materials Database"}, "values": {"infrared_active_lines": 51, "strongest_line_cm-1": 2175, "its_intensity_km_per_mol": 337, "total_intensity_km_per_mol": 1774, "highest_polar_longitudinal_frequency_cm-1": 2182, "lines": [{"frequency_cm-1": 23, "symmetry": "Au (∥ b)", "relative_intensity": 0, "raman_active": false, "kinetic_energy": "Cs 60%"}, {"frequency_cm-1": 35, "symmetry": "Ag", "relative_intensity": null, "raman_active": true, "kinetic_energy": "Cs 89%"}, {"frequency_cm-1": 37, "symmetry": "Bg", "relative_intensity": null, "raman_active": true, "kinetic_energy": "Cs 82%"}, {"frequency_cm-1": 38, "symmetry": "Bu (⊥ b)", "relative_intensity": 5, "raman_active": false, "kinetic_energy": "Cs 33%, Rh 26%, N 21%"}, {"frequency_cm-1": 38, "symmetry": "Bg", "relative_intensity": null, "raman_active": true, "kinetic_energy": "Cs 82%, N 15%"}, {"frequency_cm-1": 39, "symmetry": "Ag", "relative_intensity": null, "raman_active": true, "kinetic_energy": "Cs 88%"}, {"frequency_cm-1": 39, "symmetry": "Au (∥ b)", "relative_intensity": 0, "raman_active": false, "kinetic_energy": "Cs 84%"}, {"frequency_cm-1": 47, "symmetry": "Ag", "relative_intensity": null, "raman_active": true, "kinetic_energy": "Cs 81%"}, {"frequency_cm-1": 50, "symmetry": "Bu (⊥ b)", "relative_intensity": 5, "raman_active": false, "kinetic_energy": "Cs 75%"}, {"frequency_cm-1": 50, "symmetry": "Au (∥ b)", "relative_intensity": 0, "raman_active": false, "kinetic_energy": "Rh 33%, Cs 23%, C 18%"}, {"frequency_cm-1": 54, "symmetry": "Bg", "relative_intensity": null, "raman_active": true, "kinetic_energy": "Cs 95%"}, {"frequency_cm-1": 56, "symmetry": "Bu (⊥ b)", "relative_intensity": 3, "raman_active": false, "kinetic_energy": "Cs 37%, Rh 25%"}, {"frequency_cm-1": 59, "symmetry": "Bu (⊥ b)", "relative_intensity": 7, "raman_active": false, "kinetic_energy": "Cs 41%, Rh 22%"}, {"frequency_cm-1": 59, "symmetry": "Au (∥ b)", "relative_intensity": 0, "raman_active": false, "kinetic_energy": "Rh 34%, Cs 25%, C 16%"}, {"frequency_cm-1": 66, "symmetry": "Bg", "relative_intensity": null, "raman_active": true, "kinetic_energy": "N 63%, Cs 19%, C 18%", "motion": "shifts CN groups"}, {"frequency_cm-1": 67, "symmetry": "Au (∥ b)", "relative_intensity": 7, "raman_active": false, "kinetic_energy": "Cs 46%, Rh 24%"}, {"frequency_cm-1": 68, "symmetry": "Ag", "relative_intensity": null, "raman_active": true, "kinetic_energy": "N 55%, Cs 29%, C 16%", "motion": "shifts CN groups"}, {"frequency_cm-1": 81, "symmetry": "Bg", "relative_intensity": null, "raman_active": true, "kinetic_energy": "N 67%, C 22%", "motion": "shifts CN groups"}, {"frequency_cm-1": 86, "symmetry": "Ag", "relative_intensity": null, "raman_active": true, "kinetic_energy": "N 73%, C 21%", "motion": "shifts CN groups"}, {"frequency_cm-1": 89, "symmetry": "Au (∥ b)", "relative_intensity": 1, "raman_active": false, "kinetic_energy": "N 51%, K 34%"}, {"frequency_cm-1": 92, "symmetry": "Au (∥ b)", "relative_intensity": 0, "raman_active": false, "kinetic_energy": "N 74%", "motion": "shifts CN groups"}, {"frequency_cm-1": 94, "symmetry": "Bu (⊥ b)", "relative_intensity": 1, "raman_active": false, "kinetic_energy": "N 74%", "motion": "shifts CN groups"}, {"frequency_cm-1": 101, "symmetry": "Bu (⊥ b)", "relative_intensity": 0, "raman_active": false, "kinetic_energy": "N 60%, K 16%", "motion": "shifts CN groups"}, {"frequency_cm-1": 105, "symmetry": "Au (∥ b)", "relative_intensity": 0, "raman_active": false, "kinetic_energy": "N 59%, K 20%"}, {"frequency_cm-1": 106, "symmetry": "Ag", "relative_intensity": null, "raman_active": true, "kinetic_energy": "N 79%, C 20%", "motion": "shifts CN groups"}, {"frequency_cm-1": 108, "symmetry": "Bu (⊥ b)", "relative_intensity": 12, "raman_active": false, "kinetic_energy": "K 48%, N 33%"}, {"frequency_cm-1": 109, "symmetry": "Au (∥ b)", "relative_intensity": 0, "raman_active": false, "kinetic_energy": "K 52%, N 31%"}, {"frequency_cm-1": 109, "symmetry": "Bu (⊥ b)", "relative_intensity": 14, "raman_active": false, "kinetic_energy": "K 54%, N 30%"}, {"frequency_cm-1": 111, "symmetry": "Bg", "relative_intensity": null, "raman_active": true, "kinetic_energy": "N 68%, C 27%", "motion": "shifts CN groups"}, {"frequency_cm-1": 115, "symmetry": "Au (∥ b)", "relative_intensity": 2, "raman_active": false, "kinetic_energy": "N 60%, K 22%"}, {"frequency_cm-1": 116, "symmetry": "Bu (⊥ b)", "relative_intensity": 2, "raman_active": false, "kinetic_energy": "N 62%, K 21%"}, {"frequency_cm-1": 132, "symmetry": "Ag", "relative_intensity": null, "raman_active": true, "kinetic_energy": "N 72%, C 24%", "motion": "shifts CN groups"}, {"frequency_cm-1": 137, "symmetry": "Au (∥ b)", "relative_intensity": 22, "raman_active": false, "kinetic_energy": "N 76%", "motion": "shifts CN groups"}, {"frequency_cm-1": 141, "symmetry": "Bg", "relative_intensity": null, "raman_active": true, "kinetic_energy": "N 85%", "motion": "shifts CN groups"}, {"frequency_cm-1": 145, "symmetry": "Bu (⊥ b)", "relative_intensity": 2, "raman_active": false, "kinetic_energy": "N 71%, K 17%", "motion": "shifts CN groups"}, {"frequency_cm-1": 146, "symmetry": "Ag", "relative_intensity": null, "raman_active": true, "kinetic_energy": "N 87%", "motion": "shifts CN groups"}, {"frequency_cm-1": 148, "symmetry": "Ag", "relative_intensity": null, "raman_active": true, "kinetic_energy": "N 86%", "motion": "shifts CN groups"}, {"frequency_cm-1": 150, "symmetry": "Bg", "relative_intensity": null, "raman_active": true, "kinetic_energy": "N 84%", "motion": "shifts CN groups"}, {"frequency_cm-1": 163, "symmetry": "Au (∥ b)", "relative_intensity": 3, "raman_active": false, "kinetic_energy": "N 56%, K 32%"}, {"frequency_cm-1": 163, "symmetry": "Bg", "relative_intensity": null, "raman_active": true, "kinetic_energy": "N 84%", "motion": "shifts CN groups"}, {"frequency_cm-1": 167, "symmetry": "Bu (⊥ b)", "relative_intensity": 18, "raman_active": false, "kinetic_energy": "N 63%, K 26%", "motion": "shifts CN groups"}, {"frequency_cm-1": 171, "symmetry": "Bu (⊥ b)", "relative_intensity": 6, "raman_active": false, "kinetic_energy": "N 58%, K 30%"}, {"frequency_cm-1": 172, "symmetry": "Au (∥ b)", "relative_intensity": 9, "raman_active": false, "kinetic_energy": "N 53%, K 35%"}, {"frequency_cm-1": 174, "symmetry": "Bu (⊥ b)", "relative_intensity": 14, "raman_active": false, "kinetic_energy": "N 49%, K 39%"}, {"frequency_cm-1": 184, "symmetry": "Au (∥ b)", "relative_intensity": 0, "raman_active": false, "kinetic_energy": "N 53%, K 36%"}, {"frequency_cm-1": 324, "symmetry": "Bg", "relative_intensity": null, "raman_active": true, "kinetic_energy": "C 71%, N 29%", "motion": "turns CN groups"}, {"frequency_cm-1": 324, "symmetry": "Ag", "relative_intensity": null, "raman_active": true, "kinetic_energy": "C 73%, N 27%", "motion": "turns CN groups"}, {"frequency_cm-1": 327, "symmetry": "Bg", "relative_intensity": null, "raman_active": true, "kinetic_energy": "C 74%, N 26%", "motion": "turns CN groups"}, {"frequency_cm-1": 327, "symmetry": "Ag", "relative_intensity": null, "raman_active": true, "kinetic_energy": "C 72%, N 28%", "motion": "turns CN groups"}, {"frequency_cm-1": 328, "symmetry": "Bg", "relative_intensity": null, "raman_active": true, "kinetic_energy": "C 73%, N 27%", "motion": "turns CN groups"}, {"frequency_cm-1": 330, "symmetry": "Ag", "relative_intensity": null, "raman_active": true, "kinetic_energy": "C 70%, N 30%", "motion": "turns CN groups"}, {"frequency_cm-1": 380, "symmetry": "Bu (⊥ b)", "relative_intensity": 6, "raman_active": false, "kinetic_energy": "C 42%, N 40%, Rh 17%", "motion": "shifts CN groups"}, {"frequency_cm-1": 381, "symmetry": "Au (∥ b)", "relative_intensity": 14, "raman_active": false, "kinetic_energy": "C 42%, N 40%, Rh 17%", "motion": "shifts CN groups"}, {"frequency_cm-1": 384, "symmetry": "Bu (⊥ b)", "relative_intensity": 14, "raman_active": false, "kinetic_energy": "C 42%, N 40%, Rh 17%", "motion": "shifts CN groups"}, {"frequency_cm-1": 384, "symmetry": "Au (∥ b)", "relative_intensity": 3, "raman_active": false, "kinetic_energy": "C 42%, N 40%, Rh 17%", "motion": "shifts CN groups"}, {"frequency_cm-1": 386, "symmetry": "Bu (⊥ b)", "relative_intensity": 13, "raman_active": false, "kinetic_energy": "C 42%, N 40%, Rh 18%", "motion": "shifts CN groups"}, {"frequency_cm-1": 387, "symmetry": "Au (∥ b)", "relative_intensity": 1, "raman_active": false, "kinetic_energy": "C 42%, N 40%, Rh 18%", "motion": "shifts CN groups"}, {"frequency_cm-1": 428, "symmetry": "Ag", "relative_intensity": null, "raman_active": true, "kinetic_energy": "N 57%, C 43%", "motion": "shifts CN groups"}, {"frequency_cm-1": 428, "symmetry": "Bg", "relative_intensity": null, "raman_active": true, "kinetic_energy": "N 57%, C 43%", "motion": "shifts CN groups"}, {"frequency_cm-1": 431, "symmetry": "Bg", "relative_intensity": null, "raman_active": true, "kinetic_energy": "N 56%, C 44%", "motion": "shifts CN groups"}, {"frequency_cm-1": 431, "symmetry": "Ag", "relative_intensity": null, "raman_active": true, "kinetic_energy": "N 57%, C 43%", "motion": "shifts CN groups"}, {"frequency_cm-1": 443, "symmetry": "Bg", "relative_intensity": null, "raman_active": true, "kinetic_energy": "N 56%, C 43%", "motion": "shifts CN groups"}, {"frequency_cm-1": 443, "symmetry": "Ag", "relative_intensity": null, "raman_active": true, "kinetic_energy": "N 57%, C 43%", "motion": "shifts CN groups"}, {"frequency_cm-1": 452, "symmetry": "Ag", "relative_intensity": null, "raman_active": true, "kinetic_energy": "C 88%", "motion": "turns CN groups"}, {"frequency_cm-1": 453, "symmetry": "Bg", "relative_intensity": null, "raman_active": true, "kinetic_energy": "C 88%", "motion": "turns CN groups"}, {"frequency_cm-1": 456, "symmetry": "Ag", "relative_intensity": null, "raman_active": true, "kinetic_energy": "C 89%", "motion": "turns CN groups"}, {"frequency_cm-1": 456, "symmetry": "Bg", "relative_intensity": null, "raman_active": true, "kinetic_energy": "C 88%", "motion": "turns CN groups"}, {"frequency_cm-1": 458, "symmetry": "Ag", "relative_intensity": null, "raman_active": true, "kinetic_energy": "C 88%", "motion": "turns CN groups"}, {"frequency_cm-1": 458, "symmetry": "Bg", "relative_intensity": null, "raman_active": true, "kinetic_energy": "C 88%", "motion": "turns CN groups"}, {"frequency_cm-1": 466, "symmetry": "Au (∥ b)", "relative_intensity": 0, "raman_active": false, "kinetic_energy": "C 89%", "motion": "turns CN groups"}, {"frequency_cm-1": 467, "symmetry": "Bu (⊥ b)", "relative_intensity": 0, "raman_active": false, "kinetic_energy": "C 88%", "motion": "turns CN groups"}, {"frequency_cm-1": 468, "symmetry": "Au (∥ b)", "relative_intensity": 0, "raman_active": false, "kinetic_energy": "C 88%", "motion": "turns CN groups"}, {"frequency_cm-1": 468, "symmetry": "Bu (⊥ b)", "relative_intensity": 0, "raman_active": false, "kinetic_energy": "C 88%", "motion": "turns CN groups"}, {"frequency_cm-1": 473, "symmetry": "Au (∥ b)", "relative_intensity": 0, "raman_active": false, "kinetic_energy": "C 89%", "motion": "turns CN groups"}, {"frequency_cm-1": 473, "symmetry": "Bu (⊥ b)", "relative_intensity": 0, "raman_active": false, "kinetic_energy": "C 88%", "motion": "turns CN groups"}, {"frequency_cm-1": 535, "symmetry": "Bu (⊥ b)", "relative_intensity": 10, "raman_active": false, "kinetic_energy": "C 69%, Rh 22%", "motion": "turns CN groups"}, {"frequency_cm-1": 535, "symmetry": "Au (∥ b)", "relative_intensity": 6, "raman_active": false, "kinetic_energy": "C 69%, Rh 22%", "motion": "turns CN groups"}, {"frequency_cm-1": 536, "symmetry": "Bu (⊥ b)", "relative_intensity": 6, "raman_active": false, "kinetic_energy": "C 70%, Rh 22%", "motion": "turns CN groups"}, {"frequency_cm-1": 537, "symmetry": "Au (∥ b)", "relative_intensity": 2, "raman_active": false, "kinetic_energy": "C 69%, Rh 22%", "motion": "turns CN groups"}, {"frequency_cm-1": 540, "symmetry": "Bu (⊥ b)", "relative_intensity": 6, "raman_active": false, "kinetic_energy": "C 71%, Rh 21%", "motion": "turns CN groups"}, {"frequency_cm-1": 540, "symmetry": "Au (∥ b)", "relative_intensity": 3, "raman_active": false, "kinetic_energy": "C 70%, Rh 21%", "motion": "turns CN groups"}, {"frequency_cm-1": 2175, "symmetry": "Bu (⊥ b)", "relative_intensity": 88, "raman_active": false, "kinetic_energy": "C 56%, N 44%", "motion": "stretches C–N"}, {"frequency_cm-1": 2175, "symmetry": "Au (∥ b)", "relative_intensity": 100, "raman_active": false, "kinetic_energy": "C 56%, N 44%", "motion": "stretches C–N"}, {"frequency_cm-1": 2176, "symmetry": "Bu (⊥ b)", "relative_intensity": 19, "raman_active": false, "kinetic_energy": "C 56%, N 44%", "motion": "stretches C–N"}, {"frequency_cm-1": 2176, "symmetry": "Au (∥ b)", "relative_intensity": 0, "raman_active": false, "kinetic_energy": "C 56%, N 44%", "motion": "stretches C–N"}, {"frequency_cm-1": 2177, "symmetry": "Bu (⊥ b)", "relative_intensity": 99, "raman_active": false, "kinetic_energy": "C 56%, N 44%", "motion": "stretches C–N"}, {"frequency_cm-1": 2179, "symmetry": "Au (∥ b)", "relative_intensity": 0, "raman_active": false, "kinetic_energy": "C 56%, N 44%", "motion": "stretches C–N"}, {"frequency_cm-1": 2189, "symmetry": "Ag", "relative_intensity": null, "raman_active": true, "kinetic_energy": "C 57%, N 43%", "motion": "stretches C–N"}, {"frequency_cm-1": 2190, "symmetry": "Bg", "relative_intensity": null, "raman_active": true, "kinetic_energy": "C 57%, N 43%", "motion": "stretches C–N"}, {"frequency_cm-1": 2191, "symmetry": "Ag", "relative_intensity": null, "raman_active": true, "kinetic_energy": "C 57%, N 43%", "motion": "stretches C–N"}, {"frequency_cm-1": 2193, "symmetry": "Bg", "relative_intensity": null, "raman_active": true, "kinetic_energy": "C 57%, N 43%", "motion": "stretches C–N"}, {"frequency_cm-1": 2221, "symmetry": "Ag", "relative_intensity": null, "raman_active": true, "kinetic_energy": "C 58%, N 42%", "motion": "stretches C–N"}, {"frequency_cm-1": 2221, "symmetry": "Bg", "relative_intensity": null, "raman_active": true, "kinetic_energy": "C 58%, N 42%", "motion": "stretches C–N"}]}, "ground_state": {"method": "r²SCAN", "program": "dft", "energy_above_hull_meV_per_atom": 1, "magnetic_order": "none"}, "notes_on_the_results": {"notes": ["The second strongest line, at 2177 cm⁻¹, is 99% as strong as the strongest, so a small error could make them change places.", "The Born charges, as means over directions and each element's atoms, are 1.25 for Cs, 1.31 for K, −0.63 for Rh, 0.39 for C and −0.92 for N. A line's dipole needn't follow from the mean Born charges, since their principal values run from 0.19 to 0.79 for C and from −1.50 to −0.60 for N."]}, "run_times": {"this_property": ["r²SCAN DFPT Γ-point phonons, permittivity and Born charges with their ground state (32 atoms, 18 k-points, further k-points of its own for the field's response): 2.3 min on 16 vCPUs (Intel Xeon)."]}}